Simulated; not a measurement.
{"material": "monolayer ZrS₂ on ZrSiSe", "family": "contacts to monolayer semiconductors", "design": {"channel": "ZrS2", "contact": "ZrSiSe", "face": null}, "system": "monolayer ZrS₂ on ZrSiSe", "channel": "ZrS₂", "contact": "ZrSiSe", "contact_structure": "ZrSiS type", "contact_face": "(001)", "method": "One unstrained sheet on a slab of the contact, relaxed in r²SCAN+rVV10 by our DFT code, with 0.1 eV of Gaussian smearing, from a structure that the learned potential PET-MAD had chosen and relaxed. The free sheet's HSE06 band edges, with spin–orbit shifts from r²SCAN in VASP, are placed by the electrostatic potential at the sheet's innermost atoms. The values are the cells' weighted mean.", "check_against_measurements": {"summary": "Against published spectra of 18 monolayers on clean conductors (such as those of Bruix et al.), hole barriers were 0.20 eV off (root mean square, and 0.64 at worst), and the change from one channel to another 0.13 eV off, while three monolayer transistors' electron barriers (Xing et al. and Liu et al.) were 0.16 to 0.63 eV under the calculated ones. The change from one contact to another is much less sure: in those spectra it was 0.23 eV off, no better than predicting no change (0.20), and in devices, mostly of thicker flakes that were calculated as one sheet, it was 0.34 eV off against 0.42, a gain that rests on one laboratory's series, with only 5 of 14 large calculated changes measured at half their size or more. One more measured contact gave no result, as its relaxation didn't settle. A later comparison, with one spectrum each of MoSSe, WSSe, PtTe₂, phosphorene, arsenene and PbI₂ (such as that of Sakano et al.), was worse: their hole barriers were 0.38 eV off (0.73 for phosphorene), and a change of channel 0.41 eV, against 0.73 for predicting none. Beyond those, only the dichalcogenides of Mo and W, PtSe₂, InSe and GaSe were compared. The other properties, the metallic compounds and most of the other contacts weren't.", "properties": {"electron barrier": {"bar": "missed, with an error of 0.23 eV in a change of contact in spectra, against 0.20 for predicting no change, though it met the bar in devices and, over all the spectra, for a change of channel", "least_change_taken_as_resolved": "0.45 eV"}, "hole barrier": {"bar": "missed, with an error of 0.23 eV in a change of contact in spectra, against 0.20 for predicting no change, though it met the bar in devices and, over all the spectra, for a change of channel", "least_change_taken_as_resolved": "0.45 eV"}}, "failed": {"a barrier's change between two contacts, against spectra": "an error in a change of 0.23 eV, against a bar of 0.40 and 0.20 for predicting no change, though it beat that against devices"}}, "limits": "This is an ideal, clean and static contact to an undoped sheet, unlike a metal that is evaporated straight onto one. The free sheet's edges are moved rigidly, which leaves out the contact's screening of the gap and the mixing of their states. Barriers read from transistors can be far lower. Only pure Fe, Co and Ni have spin, and no charge density wave is looked for, though a contact's free top layer can relax into one. The sheet can shift one thin slab's work function by up to about 0.3 eV.", "definitions": "The electron barrier is the sheet's conduction edge less the Fermi level, and the hole barrier the Fermi level less its valence edge. The spacing is between the two facing planes of atoms. The work of separation parts the two without letting either relax.", "free_sheet": {"structure": "1T", "lattice_A": [3.678, 3.678], "ionisation_energy_eV": 7.059, "electron_affinity_eV": 5.073}, "values": {"electron_barrier_eV": 0.276, "hole_barrier_eV": 1.711, "work_function_of_slab_underside_eV": 4.905, "vacuum_level_change_on_adding_sheet_eV": 0.428, "rigid_work_of_separation_J_per_m2": 0.262, "spacing_between_outer_planes_A": 3.303}, "cells": [{"contact_thickness": "2 layers", "contact_strains": [0.0179, 0.0075], "area_A2": 93.73, "weight": 0.445, "values": {"electron_barrier_eV": 0.275, "hole_barrier_eV": 1.711, "work_function_of_slab_underside_eV": 4.92, "vacuum_level_change_on_adding_sheet_eV": 0.413, "rigid_work_of_separation_J_per_m2": 0.266, "spacing_between_outer_planes_A": 3.285}, "largest_force_eV_per_A": 0.003, "structure_from_learned_potential": {"cell_A": [[3.678, 0.0, 0.0], [-0.0, 25.483, 0.0], [0.0, 0.0, 35.279]], "symbols": ["Zr", "S", "S", "Zr", "S", "S", "Zr", "S", "S", "Zr", "S", "S", "Zr", "S", "S", "Zr", "S", "S", "Zr", "S", "S", "Zr", "S", "S", "Se", "Se", "Se", "Se", "Se", "Se", "Se", "Zr", "Zr", "Zr", "Zr", "Zr", "Zr", "Zr", "Si", "Si", "Si", "Si", "Si", "Si", "Si", "Si", "Si", "Si", "Si", "Si", "Si", "Si", "Zr", "Zr", "Zr", "Zr", "Zr", "Zr", "Zr", "Se", "Se", "Se", "Se", "Se", "Se", "Se", "Se", "Se", "Se", "Se", "Se", "Se", "Se", "Zr", "Zr", "Zr", "Zr", "Zr", "Zr", "Zr", "Si", "Si", "Si", "Si", "Si", "Si", "Si", "Si", "Si", "Si", "Si", "Si", "Si", "Si", "Zr", "Zr", "Zr", "Zr", "Zr", "Zr", "Zr", "Se", "Se", "Se", "Se", "Se", "Se", "Se"], "positions_A": [[0.048, 3.218, 26.682], [0.048, 5.263, 28.223], [1.888, 4.344, 25.281], [1.887, 6.39, 26.845], [1.887, 8.514, 28.279], [3.727, 7.458, 25.412], [0.048, 9.57, 26.843], [0.048, 11.744, 28.21], [1.888, 10.584, 25.356], [1.887, 12.742, 26.743], [1.887, 14.966, 28.02], [3.727, 13.718, 25.234], [0.047, 15.921, 26.524], [0.048, 18.109, 27.871], [1.887, 16.933, 25.02], [1.886, 19.114, 26.413], [1.886, 21.275, 27.786], [3.728, 20.161, 24.952], [0.046, 22.318, 26.349], [0.048, 24.387, 27.858], [1.887, 23.442, 24.926], [1.886, 25.517, 26.487], [1.887, 27.548, 28.041], [3.728, 26.666, 25.113], [-0.0, 21.838, 21.874], [0.001, 18.21, 21.897], [-0.001, 14.571, 21.889], [0.0, 10.926, 21.931], [-0.001, 7.276, 21.897], [0.0, 3.628, 21.919], [0.0, -0.01, 21.887], [1.841, 20.021, 20.805], [1.84, 16.39, 20.822], [1.84, 12.742, 20.824], [1.84, 9.106, 20.828], [1.84, 5.452, 20.826], [1.841, 1.816, 20.817], [1.84, 23.66, 20.819], [-0.001, 20.021, 18.669], [-0.001, 16.382, 18.675], [-0.001, 12.741, 18.679], [-0.001, 9.102, 18.681], [-0.001, 5.458, 18.68], [-0.001, 1.819, 18.675], [-0.001, 23.662, 18.673], [1.837, 21.843, 18.668], [1.838, 18.201, 18.669], [1.837, 14.562, 18.675], [1.837, 10.921, 18.678], [1.837, 7.28, 18.678], [1.838, 3.638, 18.675], [1.837, -0.002, 18.672], [0.0, 21.842, 16.524], [0.0, 18.202, 16.524], [0.0, 14.562, 16.524], [0.0, 10.921, 16.524], [0.0, 7.281, 16.524], [0.0, 3.64, 16.524], [0.0, 0.0, 16.524], [1.839, 20.022, 15.519], [1.839, 16.382, 15.519], [1.839, 12.741, 15.519], [1.839, 9.101, 15.519], [1.839, 5.461, 15.519], [1.839, 1.82, 15.519], [1.839, 23.663, 15.519], [0.0, 21.842, 13.417], [0.0, 18.202, 13.417], [0.0, 14.562, 13.417], [0.0, 10.921, 13.417], [0.0, 7.281, 13.417], [0.0, 3.64, 13.417], [0.0, 0.0, 13.417], [1.839, 20.022, 12.413], [1.839, 16.382, 12.413], [1.839, 12.741, 12.413], [1.839, 9.101, 12.413], [1.839, 5.461, 12.413], [1.839, 1.82, 12.413], [1.839, 23.663, 12.413], [0.0, 20.022, 10.256], [0.0, 16.382, 10.256], [0.0, 12.741, 10.256], [0.0, 9.101, 10.256], [0.0, 5.461, 10.256], [0.0, 1.82, 10.256], [0.0, 23.663, 10.256], [1.839, 21.842, 10.256], [1.839, 18.202, 10.256], [1.839, 14.562, 10.256], [1.839, 10.921, 10.256], [1.839, 7.281, 10.256], [1.839, 3.64, 10.256], [1.839, 0.0, 10.256], [0.0, 21.842, 8.111], [0.0, 18.202, 8.111], [0.0, 14.562, 8.111], [0.0, 10.921, 8.111], [0.0, 7.281, 8.111], [0.0, 3.64, 8.111], [0.0, 0.0, 8.111], [1.839, 20.022, 7.0], [1.839, 16.382, 7.0], [1.839, 12.741, 7.0], [1.839, 9.101, 7.0], [1.839, 5.461, 7.0], [1.839, 1.82, 7.0], [1.839, 23.663, 7.0]]}, "structure_after_dft": {"cell_A": [[3.678, 0.0, 0.0], [-0.0, 25.483, 0.0], [0.0, 0.0, 35.279]], "symbols": ["Zr", "S", "S", "Zr", "S", "S", "Zr", "S", "S", "Zr", "S", "S", "Zr", "S", "S", "Zr", "S", "S", "Zr", "S", "S", "Zr", "S", "S", "Se", "Se", "Se", "Se", "Se", "Se", "Se", "Zr", "Zr", "Zr", "Zr", "Zr", "Zr", "Zr", "Si", "Si", "Si", "Si", "Si", "Si", "Si", "Si", "Si", "Si", "Si", "Si", "Si", "Si", "Zr", "Zr", "Zr", "Zr", "Zr", "Zr", "Zr", "Se", "Se", "Se", "Se", "Se", "Se", "Se", "Se", "Se", "Se", "Se", "Se", "Se", "Se", "Zr", "Zr", "Zr", "Zr", "Zr", "Zr", "Zr", "Si", "Si", "Si", "Si", "Si", "Si", "Si", "Si", "Si", "Si", "Si", "Si", "Si", "Si", "Zr", "Zr", "Zr", "Zr", "Zr", "Zr", "Zr", "Se", "Se", "Se", "Se", "Se", "Se", "Se"], "positions_A": [[0.049, 3.219, 26.656], [0.049, 5.265, 28.202], [1.888, 4.342, 25.255], [1.888, 6.395, 26.81], [1.888, 8.508, 28.259], [3.728, 7.458, 25.378], [0.049, 9.572, 26.816], [0.049, 11.732, 28.198], [1.888, 10.585, 25.334], [1.888, 12.748, 26.721], [1.888, 14.953, 28.021], [3.728, 13.72, 25.221], [0.049, 15.928, 26.519], [0.049, 18.102, 27.88], [1.887, 16.936, 25.022], [1.888, 19.12, 26.41], [1.888, 21.274, 27.792], [3.728, 20.158, 24.954], [0.049, 22.322, 26.342], [0.049, 24.386, 27.864], [1.887, 23.444, 24.925], [1.888, 25.518, 26.482], [1.888, 27.557, 28.033], [3.728, 26.657, 25.105], [-0.0, 21.844, 21.848], [0.001, 18.208, 21.864], [-0.001, 14.572, 21.855], [0.001, 10.927, 21.889], [-0.001, 7.277, 21.864], [0.001, 3.632, 21.881], [-0.0, -0.009, 21.852], [1.839, 20.022, 20.772], [1.839, 16.387, 20.778], [1.839, 12.742, 20.78], [1.839, 9.105, 20.783], [1.839, 5.455, 20.783], [1.839, 1.818, 20.778], [1.839, 23.66, 20.776], [0.0, 20.022, 18.643], [-0.0, 16.383, 18.646], [0.0, 12.741, 18.649], [0.0, 9.102, 18.651], [0.0, 5.46, 18.65], [0.0, 1.82, 18.647], [-0.0, 23.662, 18.644], [1.839, 21.843, 18.638], [1.839, 18.202, 18.639], [1.839, 14.563, 18.642], [1.839, 10.922, 18.645], [1.839, 7.281, 18.645], [1.839, 3.64, 18.643], [1.839, -0.001, 18.64], [0.0, 21.842, 16.492], [0.0, 18.202, 16.492], [0.0, 14.562, 16.492], [0.0, 10.921, 16.492], [0.0, 7.281, 16.492], [0.0, 3.64, 16.492], [0.0, 0.0, 16.492], [1.839, 20.022, 15.499], [1.839, 16.382, 15.499], [1.839, 12.741, 15.499], [1.839, 9.101, 15.499], [1.839, 5.461, 15.499], [1.839, 1.82, 15.499], [1.839, 23.663, 15.499], [0.0, 21.842, 13.437], [0.0, 18.202, 13.437], [0.0, 14.562, 13.437], [0.0, 10.921, 13.437], [0.0, 7.281, 13.437], [0.0, 3.64, 13.437], [0.0, 0.0, 13.437], [1.839, 20.022, 12.445], [1.839, 16.382, 12.445], [1.839, 12.741, 12.445], [1.839, 9.101, 12.445], [1.839, 5.461, 12.445], [1.839, 1.82, 12.445], [1.839, 23.663, 12.445], [0.0, 20.022, 10.292], [0.0, 16.382, 10.292], [0.0, 12.741, 10.292], [0.0, 9.101, 10.292], [0.0, 5.461, 10.292], [0.0, 1.82, 10.292], [0.0, 23.663, 10.292], [1.839, 21.842, 10.292], [1.839, 18.202, 10.292], [1.839, 14.562, 10.292], [1.839, 10.921, 10.292], [1.839, 7.281, 10.292], [1.839, 3.64, 10.292], [1.839, 0.0, 10.292], [0.0, 21.842, 8.16], [0.0, 18.202, 8.16], [0.0, 14.562, 8.16], [0.0, 10.921, 8.16], [0.0, 7.281, 8.16], [0.0, 3.64, 8.16], [0.0, 0.0, 8.16], [1.839, 20.022, 7.059], [1.839, 16.382, 7.059], [1.839, 12.741, 7.059], [1.839, 9.101, 7.059], [1.839, 5.461, 7.059], [1.839, 1.82, 7.059], [1.839, 23.663, 7.059]]}}, {"contact_thickness": "2 layers", "contact_strains": [0.0179, -0.0383], "area_A2": 140.59, "weight": 0.555, "values": {"electron_barrier_eV": 0.276, "hole_barrier_eV": 1.71, "work_function_of_slab_underside_eV": 4.894, "vacuum_level_change_on_adding_sheet_eV": 0.439, "rigid_work_of_separation_J_per_m2": 0.259, "spacing_between_outer_planes_A": 3.317}, "largest_force_eV_per_A": 0.011, "structure_from_learned_potential": {"cell_A": [[-11.034, 0.0, 0.0], [3.678, -12.741, 0.0], [0.0, 0.0, 35.593]], "symbols": ["Zr", "S", "S", "Zr", "S", "S", "Zr", "S", "S", "Zr", "S", "S", "Zr", "S", "S", "Zr", "S", "S", "Zr", "S", "S", "Zr", "S", "S", "Zr", "S", "S", "Zr", "S", "S", "Zr", "S", "S", "Zr", "S", "S", "Se", "Se", "Se", "Se", "Se", "Se", "Se", "Se", "Se", "Se", "Se", "Zr", "Zr", "Zr", "Zr", "Zr", "Zr", "Zr", "Zr", "Zr", "Zr", "Zr", "Si", "Si", "Si", "Si", "Si", "Si", "Si", "Si", "Si", "Si", "Si", "Si", "Si", "Si", "Si", "Si", "Si", "Si", "Si", "Si", "Si", "Si", "Zr", "Zr", "Zr", "Zr", "Zr", "Zr", "Zr", "Zr", "Zr", "Zr", "Zr", "Se", "Se", "Se", "Se", "Se", "Se", "Se", "Se", "Se", "Se", "Se", "Se", "Se", "Se", "Se", "Se", "Se", "Se", "Se", "Se", "Se", "Se", "Zr", "Zr", "Zr", "Zr", "Zr", "Zr", "Zr", "Zr", "Zr", "Zr", "Zr", "Si", "Si", "Si", "Si", "Si", "Si", "Si", "Si", "Si", "Si", "Si", "Si", "Si", "Si", "Si", "Si", "Si", "Si", "Si", "Si", "Si", "Si", "Zr", "Zr", "Zr", "Zr", "Zr", "Zr", "Zr", "Zr", "Zr", "Zr", "Zr", "Se", "Se", "Se", "Se", "Se", "Se", "Se", "Se", "Se", "Se", "Se"], "positions_A": [[-14.846, -9.985, 27.131], [-14.827, -7.836, 28.527], [-12.997, -8.948, 25.657], [-16.683, -6.8, 27.109], [-16.701, -4.658, 28.508], [-14.85, -5.733, 25.633], [-18.534, -3.618, 27.052], [-18.547, -1.514, 28.52], [-16.691, -2.533, 25.641], [-11.172, -9.986, 27.146], [-11.171, -7.825, 28.52], [-9.315, -8.962, 25.694], [-13.004, -6.8, 27.06], [-12.994, -4.67, 28.485], [-11.159, -5.747, 25.587], [-14.852, -3.616, 27.084], [-14.864, -1.512, 28.554], [-13.032, -2.508, 25.643], [-16.698, -0.432, 27.134], [-16.694, 1.694, 28.566], [-14.85, 0.63, 25.713], [-7.489, -9.984, 27.184], [-7.499, -7.82, 28.548], [-5.654, -8.934, 25.703], [-9.33, -6.801, 27.07], [-9.343, -4.663, 28.477], [-7.477, -5.758, 25.621], [-11.176, -3.613, 27.031], [-11.154, -1.524, 28.522], [-9.335, -2.528, 25.594], [-13.015, -0.431, 27.165], [-13.018, 1.698, 28.593], [-11.193, 0.662, 25.712], [-9.336, -0.428, 27.092], [-9.313, 1.678, 28.565], [-7.49, 0.644, 25.665], [1.332, -8.099, 22.354], [0.34, -11.574, 22.351], [0.005, -0.01, 22.348], [-1.0, -3.481, 22.363], [-2.015, -6.951, 22.374], [-3.011, -10.426, 22.374], [-4.336, -2.314, 22.366], [-5.356, -5.792, 22.368], [-6.362, -9.271, 22.351], [-7.683, -1.16, 22.38], [-8.694, -4.63, 22.372], [-0.84, -9.264, 21.225], [-5.515, 0.001, 21.226], [-2.17, -1.16, 21.221], [-3.177, -4.634, 21.227], [-4.182, -8.11, 21.226], [-5.179, -11.586, 21.225], [-6.518, -3.474, 21.229], [-7.525, -6.948, 21.224], [2.508, -10.425, 21.218], [-9.858, -2.319, 21.229], [0.166, -5.791, 21.23], [0.834, -9.844, 19.061], [-3.846, -0.579, 19.061], [-0.5, -1.74, 19.062], [-1.506, -5.213, 19.064], [-2.51, -8.687, 19.062], [-3.511, -12.163, 19.062], [-4.849, -4.054, 19.063], [-5.853, -7.528, 19.061], [-6.855, -11.005, 19.06], [-8.192, -2.896, 19.064], [1.837, -6.369, 19.063], [-0.336, -7.528, 19.073], [-1.339, -11.003, 19.072], [2.006, -12.162, 19.07], [-2.675, -2.897, 19.072], [-3.68, -6.371, 19.072], [-4.682, -9.847, 19.071], [-6.019, -1.737, 19.074], [-7.023, -5.211, 19.073], [-8.027, -8.686, 19.07], [-9.362, -0.58, 19.073], [0.668, -4.054, 19.073], [1.338, -8.108, 16.904], [0.334, -11.583, 16.904], [0.0, 0.0, 16.904], [-1.003, -3.475, 16.904], [-2.006, -6.95, 16.904], [-3.009, -10.425, 16.904], [-4.347, -2.317, 16.904], [-5.35, -5.792, 16.904], [-6.353, -9.266, 16.904], [-7.691, -1.158, 16.904], [-8.694, -4.633, 16.904], [-0.836, -9.266, 15.832], [-5.517, 0.0, 15.832], [-2.173, -1.158, 15.832], [-3.177, -4.633, 15.832], [-4.18, -8.108, 15.832], [-5.183, -11.583, 15.832], [-6.52, -3.475, 15.832], [-7.523, -6.95, 15.832], [2.508, -10.425, 15.832], [-9.864, -2.317, 15.832], [0.167, -5.792, 15.832], [1.338, -8.108, 13.563], [0.334, -11.583, 13.563], [0.0, 0.0, 13.563], [-1.003, -3.475, 13.563], [-2.006, -6.95, 13.563], [-3.009, -10.425, 13.563], [-4.347, -2.317, 13.563], [-5.35, -5.792, 13.563], [-6.353, -9.266, 13.563], [-7.691, -1.158, 13.563], [-8.694, -4.633, 13.563], [-0.836, -9.266, 12.488], [-5.517, 0.0, 12.488], [-2.173, -1.158, 12.488], [-3.177, -4.633, 12.488], [-4.18, -8.108, 12.488], [-5.183, -11.583, 12.488], [-6.52, -3.475, 12.488], [-7.523, -6.95, 12.488], [2.508, -10.425, 12.488], [-9.864, -2.317, 12.488], [0.167, -5.792, 12.488], [0.836, -9.846, 10.321], [-3.845, -0.579, 10.321], [-0.502, -1.738, 10.321], [-1.505, -5.212, 10.321], [-2.508, -8.687, 10.321], [-3.511, -12.162, 10.321], [-4.848, -4.054, 10.321], [-5.852, -7.529, 10.321], [-6.855, -11.004, 10.321], [-8.192, -2.896, 10.321], [1.839, -6.371, 10.321], [-0.334, -7.529, 10.321], [-1.338, -11.004, 10.321], [2.006, -12.162, 10.321], [-2.675, -2.896, 10.321], [-3.678, -6.371, 10.321], [-4.681, -9.846, 10.321], [-6.019, -1.738, 10.321], [-7.022, -5.212, 10.321], [-8.025, -8.687, 10.321], [-9.362, -0.579, 10.321], [0.669, -4.054, 10.321], [1.338, -8.108, 8.164], [0.334, -11.583, 8.164], [0.0, 0.0, 8.164], [-1.003, -3.475, 8.164], [-2.006, -6.95, 8.164], [-3.009, -10.425, 8.164], [-4.347, -2.317, 8.164], [-5.35, -5.792, 8.164], [-6.353, -9.266, 8.164], [-7.691, -1.158, 8.164], [-8.694, -4.633, 8.164], [-0.836, -9.266, 7.0], [-5.517, 0.0, 7.0], [-2.173, -1.158, 7.0], [-3.177, -4.633, 7.0], [-4.18, -8.108, 7.0], [-5.183, -11.583, 7.0], [-6.52, -3.475, 7.0], [-7.523, -6.95, 7.0], [2.508, -10.425, 7.0], [-9.864, -2.317, 7.0], [0.167, -5.792, 7.0]]}, "structure_after_dft": {"cell_A": [[-11.034, 0.0, 0.0], [3.678, -12.741, 0.0], [0.0, 0.0, 35.593]], "symbols": ["Zr", "S", "S", "Zr", "S", "S", "Zr", "S", "S", "Zr", "S", "S", "Zr", "S", "S", "Zr", "S", "S", "Zr", "S", "S", "Zr", "S", "S", "Zr", "S", "S", "Zr", "S", "S", "Zr", "S", "S", "Zr", "S", "S", "Se", "Se", "Se", "Se", "Se", "Se", "Se", "Se", "Se", "Se", "Se", "Zr", "Zr", "Zr", "Zr", "Zr", "Zr", "Zr", "Zr", "Zr", "Zr", "Zr", "Si", "Si", "Si", "Si", "Si", "Si", "Si", "Si", "Si", "Si", "Si", "Si", "Si", "Si", "Si", "Si", "Si", "Si", "Si", "Si", "Si", "Si", "Zr", "Zr", "Zr", "Zr", "Zr", "Zr", "Zr", "Zr", "Zr", "Zr", "Zr", "Se", "Se", "Se", "Se", "Se", "Se", "Se", "Se", "Se", "Se", "Se", "Se", "Se", "Se", "Se", "Se", "Se", "Se", "Se", "Se", "Se", "Se", "Zr", "Zr", "Zr", "Zr", "Zr", "Zr", "Zr", "Zr", "Zr", "Zr", "Zr", "Si", "Si", "Si", "Si", "Si", "Si", "Si", "Si", "Si", "Si", "Si", "Si", "Si", "Si", "Si", "Si", "Si", "Si", "Si", "Si", "Si", "Si", "Zr", "Zr", "Zr", "Zr", "Zr", "Zr", "Zr", "Zr", "Zr", "Zr", "Zr", "Se", "Se", "Se", "Se", "Se", "Se", "Se", "Se", "Se", "Se", "Se"], "positions_A": [[-14.842, -9.98, 27.134], [-14.826, -7.837, 28.541], [-12.997, -8.945, 25.663], [-16.679, -6.796, 27.108], [-16.695, -4.663, 28.524], [-14.849, -5.732, 25.638], [-18.53, -3.614, 27.066], [-18.54, -1.514, 28.543], [-16.694, -2.533, 25.648], [-11.167, -9.984, 27.145], [-11.171, -7.832, 28.535], [-9.317, -8.956, 25.694], [-13.0, -6.795, 27.066], [-12.997, -4.672, 28.503], [-11.157, -5.743, 25.602], [-14.849, -3.61, 27.086], [-14.86, -1.511, 28.563], [-13.026, -2.512, 25.647], [-16.694, -0.429, 27.132], [-16.691, 1.693, 28.578], [-14.851, 0.633, 25.708], [-7.486, -9.981, 27.175], [-7.493, -7.828, 28.56], [-5.651, -8.933, 25.703], [-9.325, -6.799, 27.081], [-9.341, -4.667, 28.501], [-7.481, -5.752, 25.634], [-11.171, -3.609, 27.047], [-11.164, -1.52, 28.542], [-9.333, -2.526, 25.615], [-13.013, -0.425, 27.152], [-13.015, 1.695, 28.599], [-11.182, 0.657, 25.712], [-9.334, -0.424, 27.114], [-9.315, 1.685, 28.581], [-7.492, 0.642, 25.676], [1.332, -8.098, 22.334], [0.341, -11.575, 22.33], [0.004, -0.01, 22.329], [-0.998, -3.482, 22.344], [-2.012, -6.95, 22.355], [-3.011, -10.425, 22.354], [-4.336, -2.314, 22.346], [-5.356, -5.791, 22.35], [-6.362, -9.271, 22.333], [-7.683, -1.161, 22.358], [-8.695, -4.63, 22.352], [-0.839, -9.264, 21.205], [-5.517, 0.0, 21.206], [-2.171, -1.16, 21.199], [-3.176, -4.633, 21.209], [-4.179, -8.107, 21.208], [-5.18, -11.585, 21.204], [-6.52, -3.475, 21.21], [-7.526, -6.948, 21.203], [2.507, -10.424, 21.195], [-9.861, -2.319, 21.207], [0.166, -5.79, 21.208], [0.834, -9.844, 19.042], [-3.845, -0.579, 19.044], [-0.499, -1.739, 19.043], [-1.505, -5.212, 19.045], [-2.509, -8.686, 19.045], [-3.51, -12.163, 19.045], [-4.848, -4.054, 19.046], [-5.852, -7.528, 19.045], [-6.853, -11.005, 19.042], [-8.191, -2.896, 19.046], [1.838, -6.369, 19.044], [-0.335, -7.528, 19.057], [-1.338, -11.004, 19.057], [2.007, -12.163, 19.054], [-2.674, -2.897, 19.056], [-3.678, -6.37, 19.058], [-4.681, -9.846, 19.058], [-6.018, -1.738, 19.058], [-7.022, -5.211, 19.058], [-8.026, -8.686, 19.054], [-9.361, -0.58, 19.057], [0.669, -4.054, 19.057], [1.338, -8.108, 16.89], [0.334, -11.583, 16.89], [0.0, 0.0, 16.89], [-1.003, -3.475, 16.89], [-2.006, -6.95, 16.89], [-3.009, -10.425, 16.89], [-4.347, -2.317, 16.89], [-5.35, -5.792, 16.89], [-6.353, -9.266, 16.89], [-7.691, -1.158, 16.89], [-8.694, -4.633, 16.89], [-0.836, -9.266, 15.822], [-5.517, 0.0, 15.822], [-2.173, -1.158, 15.822], [-3.177, -4.633, 15.822], [-4.18, -8.108, 15.822], [-5.183, -11.583, 15.822], [-6.52, -3.475, 15.822], [-7.523, -6.95, 15.822], [2.508, -10.425, 15.822], [-9.864, -2.317, 15.822], [0.167, -5.792, 15.822], [1.338, -8.108, 13.56], [0.334, -11.583, 13.56], [0.0, 0.0, 13.56], [-1.003, -3.475, 13.56], [-2.006, -6.95, 13.56], [-3.009, -10.425, 13.56], [-4.347, -2.317, 13.56], [-5.35, -5.792, 13.56], [-6.353, -9.266, 13.56], [-7.691, -1.158, 13.56], [-8.694, -4.633, 13.56], [-0.836, -9.266, 12.493], [-5.517, 0.0, 12.493], [-2.173, -1.158, 12.493], [-3.177, -4.633, 12.493], [-4.18, -8.108, 12.493], [-5.183, -11.583, 12.493], [-6.52, -3.475, 12.493], [-7.523, -6.95, 12.493], [2.508, -10.425, 12.493], [-9.864, -2.317, 12.493], [0.167, -5.792, 12.493], [0.836, -9.846, 10.332], [-3.845, -0.579, 10.332], [-0.502, -1.738, 10.332], [-1.505, -5.212, 10.332], [-2.508, -8.687, 10.332], [-3.511, -12.162, 10.332], [-4.848, -4.054, 10.332], [-5.852, -7.529, 10.332], [-6.855, -11.004, 10.332], [-8.192, -2.896, 10.332], [1.839, -6.371, 10.332], [-0.334, -7.529, 10.332], [-1.338, -11.004, 10.332], [2.006, -12.162, 10.332], [-2.675, -2.896, 10.332], [-3.678, -6.371, 10.332], [-4.681, -9.846, 10.332], [-6.019, -1.738, 10.332], [-7.022, -5.212, 10.332], [-8.025, -8.687, 10.332], [-9.362, -0.579, 10.332], [0.669, -4.054, 10.332], [1.338, -8.108, 8.178], [0.334, -11.583, 8.178], [0.0, 0.0, 8.178], [-1.003, -3.475, 8.178], [-2.006, -6.95, 8.178], [-3.009, -10.425, 8.178], [-4.347, -2.317, 8.178], [-5.35, -5.792, 8.178], [-6.353, -9.266, 8.178], [-7.691, -1.158, 8.178], [-8.694, -4.633, 8.178], [-0.836, -9.266, 7.028], [-5.517, 0.0, 7.028], [-2.173, -1.158, 7.028], [-3.177, -4.633, 7.028], [-4.18, -8.108, 7.028], [-5.183, -11.583, 7.028], [-6.52, -3.475, 7.028], [-7.523, -6.95, 7.028], [2.508, -10.425, 7.028], [-9.864, -2.317, 7.028], [0.167, -5.792, 7.028]]}}], "notes_on_the_results": {"notes": ["in the slab's own method the sheet's conduction edge lies at +0.08 eV from the Fermi level, so with 0.1 eV of smearing electrons enter that band and hold the Fermi level there; the electron barrier uses HSE06's edge with its spin–orbit shift, which lies at +0.19 eV from that one"]}, "run_times": ["starting structure from the learned potential PET-MAD, 2 runs (108 to 168 atoms): 58 to 61 s each on 16 vCPUs (AMD EPYC).", "r²SCAN+rVV10 relaxation in our DFT code, 2 runs (108 to 168 atoms): 569 to 718 s each on 60 vCPUs (Intel Xeon).", "r²SCAN+rVV10 single point in our DFT code, 2 runs (108 to 168 atoms): 176 to 341 s each on 60 vCPUs (Intel Xeon).", "r²SCAN+rVV10 single points on the whole and its two parts in our DFT code, 2 runs (108 to 168 atoms): 379 to 1,126 s each on 60 vCPUs (Intel Xeon)."]}